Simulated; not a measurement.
{"formula": "AgPdGaO4", "space_group": "Imma", "property": "surface energy and band edges", "of": {"face": "(1 1 0)", "termination": "half a plane of Ag, with 2 O at 0.91 Å beneath it as cut"}, "method": {"name": "r²SCAN on a slab, with HSE06 for the band edges that are marked so", "program": "dft", "known_error": "In our tests on ten faces, ionisation energies were on average 0.4 eV off in HSE06 and 0.8 in r²SCAN, and up to 1.1 and 1.7 too low (MgO), and seven faces' affinities 0.3 and 0.4 eV off on average, and up to 0.9 and 1.2; the surface energy is untested."}, "notes": ["The band edges are the crystal's own, and leave out the face's states in the gap.", "The cut leaves half of one plane on each side, and a face that ends in a whole plane can have very different values.", "The cut breaks 5.2 Ag–O (2.18 to 2.22 Å), 5.2 Ga–O (1.99 Å) and 5.2 Pd–O (2.04 Å) bonds per nm², for the two new faces together.", "The slab is bare and stoichiometric. A learned potential (PET-OMat) chose its cut and starting positions, from which r²SCAN relaxed it, with its middle held. A reconstruction may have been missed.", "The remaining notes are on the crystal's structure and ground state.", "r²SCAN puts Cu's and Ag's filled d levels too high, so such a compound's gap is typically 0.8 to 1.5 eV too narrow, and can close."], "caution": "Some of these results are doubtful; see the notes after them.", "values": {"surface_energy_J_per_m2": 1.11, "ionisation_energy_eV": 5.62, "electron_affinity_eV": 5.22, "ionisation_energy_hse06_eV": 6.17, "electron_affinity_hse06_eV": 4.93, "gap_at_face_eV": 0.27, "filled_surface_states_above_valence_top_eV": 0.13, "tensile_surface_stress_averaged_over_directions_N_per_m": 0.5, "outer_atoms_move_out_from_slab_middle_A": {"Ag": -0.46}}, "structure": {"cell": {"a": 6.026, "b": 6.33, "c": 8.724}, "sites": [["Ag", "4e", 0, 0.25, 0.6406], ["Pd", "4a", 0, 0, 0], ["Ga", "4c", 0.25, 0.25, 0.25], ["O", "8h", 0, 0.0462, 0.2313], ["O", "8i", 0.2132, 0.25, 0.0183]], "relaxed_in": "r²SCAN", "starting_structure": "a calculated one from the Alexandria database", "slab": {"atoms": 140, "thickness_A": 21.8, "surface_cell": {"a": 8.72, "b": 8.74, "gamma": 90.0}}}, "ground_state": {"method": "r²SCAN", "program": "dft", "energy_above_hull_meV_per_atom": 46, "magnetic_order": "none"}, "notes_on_the_results": {"notes": ["Another cut of this face, which the learned potential puts about as low or lower, wasn't calculated to the end or failed a check."]}, "run_times": {"this_property": ["The learned potential PET-OMat, first guess at the structure, which DFT may not use (14 atoms): 11 s on 4 vCPUs (Intel Xeon).", "The learned potential PET-OMat, screening and relaxations of candidate slabs, 3 runs (at most 128 atoms): from 2.4 min (1 face) to 11 min (12 faces) on 16 vCPUs, summing to 17 min.", "r²SCAN single point, 24 runs: from 14 s (28 atoms, 128 k-points) to 7.6 min (140 atoms, 49 k-points, cell with vacuum) on 16 vCPUs, summing to 46 min.", "r²SCAN single point, 3 runs (14 atoms): from 15 s (175 k-points) to 49 s (200 k-points) on 4 vCPUs, summing to 83 s.", "r²SCAN relaxation in a fixed cell, 8 runs (cell with vacuum): from 71 s (84 atoms, 9 k-points, 6 steps) to 7.6 min (140 atoms, 25 k-points, 5 steps) on 16 vCPUs (AMD EPYC), summing to 22 min.", "HSE06 single point with band energies (14 atoms, 108 k-points, bands at 6 k-points): 28 s on 16 vCPUs (AMD EPYC).", "r²SCAN single point with band energies, 2 runs (14 atoms, bands at 1 k-point): 17 s (108 k-points) and 18 s (5×5×5 k-mesh) on 4 vCPUs (Intel Xeon).", "r²SCAN single point with band energies, 2 runs (140 atoms, cell with vacuum): 5.8 min (16 k-points, bands at 16 k-points) and 5.8 min (54 k-points, bands at 14 k-points) on 16 vCPUs (AMD EPYC).", "HSE06 single point, 3 runs (84 atoms, cell with vacuum): from 2.6 min (4 k-points) to 11 min (8 k-points) on 16 vCPUs (AMD EPYC), summing to 24 min.", "Together these used 32 vCPU-hours.", "These runs were for 6 cuts of its faces together."]}}